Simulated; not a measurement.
{"formula": "V2FeAl", "space_group": "I4/mmm", "property": "magnetic ground state among collinear orders", "method": {"name": "r²SCAN", "program": "dft", "known_error": "On metals of V to Ni other than oxides and halides in our tests, it told rightly whether a magnet has a net moment or is an antiferromagnet in 82 of 96, made strong magnets' net moments 14% too large on average, and gave moments to 13 of 22 that have no magnetic order. Its competing phases and elements may have used any of our builds. Put on one zero, their energies agreed within 0.13 meV per atom in nine of ten, but about one magnetic run in fifty ended in another state."}, "notes": ["The moments are spins alone, and a site's is that within a sphere whose radius is about 0.4 of its atom's shortest bond.", "A label such as V1 counts that element's sites, in the structure's order.", "Moments that are too large can reverse the polarisation's sign, as they do in iron.", "r²SCAN puts the magnetic metals Cr, Fe and Co too low in energy beside many of their compounds, so one that has been made can seem unstable, most of all where that element is among its competing phases.", "In our tests r²SCAN made most magnetic metals' net moments too large, a few by over half. A weak moment can be several times too large, and even a large one may not be real."], "caution": "Some of these results are doubtful; see the notes after them.", "structure": {"cell": {"a": 4.194, "c": 12.006}, "sites": [["V", "4c", 0, 0.5, 0], ["V", "4e", 0, 0, 0.1302], ["Fe", "4d", 0, 0.5, 0.25], ["Al", "4e", 0, 0, 0.368]], "relaxed_in": "r²SCAN", "starting_structure": "a calculated one from the Alexandria database"}, "values": {"magnetic_order": "ferrimagnetic", "kind_of_order_is_decided_in_this_method": true, "net_moment_μB_per_formula_unit": 2.66, "magnetisation_T": 0.59, "site_moments_μB": {"V1": 1.12, "V2": -0.86, "Fe": 2.46}, "spin_polarisation_at_fermi_level_percent": -9, "list_of_orders": [{"order": "the ground state's order (spins opposed in all of the Fe–V2 pairs at 2.54 Å, all of the V1–V2 pairs at 2.62 Å, none of the V1–V1 pairs at 2.97 Å, none of the Fe–Fe pairs at 2.97 Å and none of the Fe–V1 pairs at 3.00 Å)", "energy_meV_per_magnetic_atom": 0}, {"order": "spins opposed in all of the Fe–V2 pairs at 2.54 Å, half of the V1–V2 pairs at 2.62 Å, all of the V1–V1 pairs at 2.97 Å, none of the Fe–Fe pairs at 2.97 Å and half of the Fe–V1 pairs at 3.00 Å", "energy_meV_per_magnetic_atom": 24}, {"order": "spins opposed in all of the V1–V1 pairs at 2.97 Å, all of the Fe–Fe pairs at 2.97 Å and all of the Fe–V1 pairs at 3.00 Å (1.7 μB on only half of the V and 0.8 μB on Fe)", "energy_meV_per_magnetic_atom": 39}]}, "ground_state": {"method": "r²SCAN", "program": "dft", "energy_above_hull_meV_per_atom": 59}, "notes_on_the_results": {"notes": ["By their coarse meshes of k-points, the list's energies can be several meV off.", "The polarisation is averaged over about 0.1 eV, and is negative since it favours the minority spin.", "Spins are opposed in all of the Fe–V2 pairs at 2.54 Å and in all of the V1–V2 pairs at 2.62 Å.", "This is the lowest state found from 24 collinear starts. The list's distances and energies, per V or Fe atom, are from rougher runs with fewer k-points, on the structure relaxed from parallel spins. With the two compared states relaxed and with the full k-points, the best other state whose large spins aren't parallel (spins opposed in all of the V1–V1 pairs at 2.97 Å, all of Fe–Fe at 2.97 Å and all of Fe–V1 at 3.00 Å) lies 16.4 meV per V or Fe atom higher. The list leaves out further states, from +46 up.", "The best other state, which lay at +39 meV per V or Fe atom in the rougher runs, has relaxed into a structure that differs from the ground state's by a strain of up to 1.9% and shifts of up to 0.07 Å. A start with parallel spins that is relaxed from there falls into another state of its spins, and reaches no clearly lower form."]}}